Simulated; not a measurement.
{"formula": "Ca5Sn", "space_group": "Cmmm", "property": "optical response and colour of a metal", "method": {"name": "r²SCAN", "program": "dft", "known_error": "In our tests on 21 metals, its reflectance near 633 nm missed the measured one by 4 percentage points in the median, but by 19 to 28 in copper, TiN and AuAl₂, and in an earlier test by 38 in VN."}, "notes": ["The spectrum is that of independent particles, without local fields or spin–orbit coupling. The free electrons' damping isn't calculated, but taken as 0.1 eV. The transitions between bands are smeared by 0.1 eV, and their lifetimes, which would smooth peaks and dips, are left out.", "A reflectance is a flat surface's at normal incidence, and the colour is that of its mirror reflection in daylight. They and ε are means over polarisations. The film is free-standing and has that mean ε, and the sunlight is AM1.5G. The sphere is far smaller than the wavelength, and a value for a range is a mean over photon energy.", "The lowest plasmon is taken as the first energy at which ε₁ rises through zero with an ε₂ under 2, or under 5 if that zero is sharp. The strongest peak of energy loss can lie far higher. Over 8 eV ε₁ often grazes zero, so the plasmon can be many eV wide, and another zero could have counted. Its energy hasn't been tested against measurement."], "values": {"unscreened_plasma_energy_of_free_electrons_eV": 2.6, "polarisation_of_plasmon_and_onset": "none, as they are those of the mean ε", "lowest_plasmon_eV": 10.05, "interband_onset_eV": null, "reflectance_percent": {"450 nm": 44, "550 nm": 52, "633 nm": 51, "650 nm": 53}, "permittivity_at_633_nm": {"ε1": -3.3, "ε2": 11}, "interband_ε2": {"0.5 eV": 27, "0.75 eV": 26, "1 eV": 27, "1.25 eV": 19, "1.5 eV": 19, "2 eV": 10, "3 eV": 6.7, "5 eV": 3.5}, "plasmonic_quality_−ε1/ε2_at_633_nm": 0.3, "colour_CIELAB": {"L*": 76, "a*": -3, "b*": 6, "C*": 6}, "sunlight_absorbed_by_an_opaque_piece_percent": 47, "daylight_through_a_10_nm_film_percent": 39, "width_of_hyperbolic_range_eV": 0.0, "absorption_of_a_small_sphere_in_water_um2_per_um3": {"400 to 700 nm": 31, "700 to 1350 nm": 6.9}, "mean_interband_ε2_from_800_to_2500_nm": 24}, "structure": {"cell": {"a": 5.009, "b": 15.888, "c": 5.262}, "sites": [["Ca", "2a", 0, 0, 0], ["Ca", "4i", 0, 0.3389, 0], ["Ca", "4j", 0, 0.1482, 0.5], ["Sn", "2c", 0.5, 0, 0.5]], "relaxed_in": "r²SCAN", "starting_structure": "a calculated one from the Alexandria database"}, "ground_state": {"method": "r²SCAN", "program": "dft", "energy_above_hull_meV_per_atom": 87, "magnetic_order": "none"}, "notes_on_the_results": {"notes": ["The mean ε₁ first rises through zero at 0.60 eV, but with an ε₂ of 29 that is too damped to count as a plasmon. The lowest zero that is sharp, or has little loss, is the plasmon at 10.05 eV.", "The mean ε₂ of the transitions between bands is already over 1 at 0.3 eV, the lowest energy that is looked at, so no onset is given. A clear window, in which it stays under 1 just above the plasmon, is looked for only where the plasmon lies under 5 eV.", "At 633 nm, by axis, ε is −1.2 + 9.5i along a, −5.9 + 9.5i along b and −2.7 + 14i along c. Depending on the polarisation, it reflects 44% along a, 58% along b and 52% along c, a contrast of 14 points.", "The absorption of a small sphere of it in water has no strong, clear peak between 0.5 and 5 eV, but rises to 114 μm² per μm³ by 5 eV. The sphere's plasmon needs ε₁ near −3.5 and a small ε₂.", "From 0.97 eV to 1.58 eV, ε₁ is negative for one polarisation and positive for another, and that is the widest of several such stretches. But to count as hyperbolic it has to be larger in size than ε₂ in both, and no such range is 0.05 eV wide. Within that stretch it comes nearest at 1.32 eV, where ε is 3.7 + 18i along a, −12 + 20i along b and 7.3 + 19i along c."]}, "run_times": {"this_property": ["r²SCAN single point with independent-particle optics (6 atoms, 270 k-points, 135-point k-mesh for the optics, 115 bands, k·p interpolation between the k-points): 1.8 min on 4 vCPUs (Intel Xeon)."]}}